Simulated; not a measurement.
{"formula": "Ba2Y(CO3)2F3", "space_group": "Pbcn", "property": "point defect", "of": {"defect": "N on O's site", "site": ["O", "8d", 0.202, 0.1197, 0.8552]}, "method": {"name": "HSE06 supercell at one k-point, with the atoms held where r²SCAN left them after a search in PBEsol, and corrected for its size", "program": "VASP 6.6.1, with our DFT code for the band gap and the permittivities, and pydefect 0.10.1 for the correction", "known_error": "Only two deep acceptors' levels were checked, which were 0.06 and 0.13 eV deeper than measured."}, "notes": ["Only the nearest neighbours are listed, so longer bonds may be left out.", "The remaining notes are on the crystal's structure and ground state.", "The gap in r²SCAN is typically 20 to 30% too narrow, by our tests."], "caution": "Some of these results are doubtful; see the notes after them.", "values": {"host_band_gap_eV": 7.36, "stable_charges": [1, 0, -1], "transition_levels": [{"charges": "+1/0", "above_valence_band_eV": 1.25, "below_conduction_band_eV": 6.12}, {"charges": "0/-1", "above_valence_band_eV": 3.08, "below_conduction_band_eV": 4.29}]}, "structure": {"cell": {"a": 9.467, "b": 6.96, "c": 11.805}, "sites": [["Ba", "8d", 0.1203, 0.2382, 0.0711], ["Y", "4c", 0, 0.7726, 0.25], ["C", "8d", 0.1943, 0.4795, 0.3204], ["O", "8d", 0.0894, 0.4797, 0.8862], ["O", "8d", 0.1876, 0.4562, 0.7176], ["O", "8d", 0.202, 0.1197, 0.8552], ["F", "4c", 0, 0.1003, 0.25], ["F", "8d", 0.0941, 0.1504, 0.578]], "relaxed_in": "r²SCAN", "starting_structure": "a measured one from the Crystallography Open Database"}, "ground_state": {"method": "r²SCAN", "program": "our DFT code", "energy_above_hull_meV_per_atom": 0, "magnetic_order": "none"}, "notes_on_the_results": {"notes": ["Charges from +1 to −1 were calculated, in a supercell of 112 atoms whose images lie 11.7 Å apart. There, at one mean-value k-point, away from Γ, VASP relaxed eleven defect structures with PBEsol, and then, with r²SCAN, the best at each charge that the defect held. A relaxation stops, often at its first step in the second functional, once it is predicted to gain under 4 meV more in the first or 8 meV in the second, and that gain is counted. One that runs out of steps may have up to 50 meV left. The size correction (after Kumagai and Oba) uses a static permittivity of 7.8 to 9.8 by axis. Of three sites it is on the one that is lowest at a charge of −1, by 0.01 and 0.01 eV in PBEsol. Its other charges were started only there, and on another site its levels may differ.", "VASP then ran HSE06 on three of the defect's structures and on the perfect cell, with the atoms held. Those are the states that were stable in r²SCAN or might become so, and the hybrid hasn't tested any other charge. The valence-band top is the perfect cell's highest level, moved by r²SCAN's step from its k-point to the true top, and the gap of 7.4 eV is HSE06's by our DFT code.", "As the Fermi level rises through the gap, the defect's charge goes from +1 to 0, then −1. (+1/0) lies 1.25 eV above the valence-band top and 6.12 eV below the conduction-band bottom. (0/−1) lies 3.08 eV above the valence-band top and 4.29 eV below the conduction-band bottom.", "Counting from the valence-band top, the study from r²SCAN's energies, in the same gap, has (+1/0) at 1.14 eV; (0/−1) at 3.10 eV.", "At a charge of −1, it has 1 C at 1.27 Å, where O had 1 C at 1.27 Å. At a charge of 0, with one unpaired electron and 73% of the atoms' spin on one N, it has 1 C at 1.30 Å, where O had 1 C at 1.27 Å. At a charge of +1, it has 1 C at 1.35 Å and 1 F at 1.61 Å, where O had 1 C at 1.27 Å, and lies 0.8 Å off the site.", "In the study in r²SCAN, the last hole at a charge of +1 is bound hardly more deeply, if at all, than one that traps itself in the perfect crystal, which gains 1.07 eV with its self-interaction avoided. So it may belong or pass to the host, and that charge may not be stable. HSE06 often makes so wide a gap too narrow, by a few tenths of an eV or, in the widest, by over 2 eV, so levels may lie further from one edge or both than is given, and one just inside the true gap may be missed."]}, "run_times": {"this_property": ["Our DFT code, r²SCAN single point (56 atoms, 12 k-points): 17 s on 4 vCPUs (AMD EPYC 9R45).", "Our DFT code, HSE06 single point with band energies (56 atoms, 8 k-points, bands at 5 k-points): 6.5 min on 32 vCPUs (AMD EPYC).", "Our DFT code, r²SCAN single point with band energies (56 atoms, 45 k-points, bands at 4 k-points): 25 s on 16 vCPUs (AMD EPYC).", "Our DFT code, r²SCAN DFPT Γ-point phonons, permittivity and Born charges with their ground state (56 atoms, 12 k-points, further k-points of its own for the field's response): 4.3 min on 16 vCPUs (AMD EPYC).", "pydefect, finite-size charge corrections, 12 runs: 2 to 4 s each on 4 vCPUs (AMD EPYC), summing to 32 s.", "Its runs, timed or not, include those on the perfect crystal, and the semilocal search for the defect's structures."]}}